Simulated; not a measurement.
{"formula": "La2CuAsS5", "space_group": "Cmc2_1", "property": "orbital make-up of the electronic states", "method": {"name": "r²SCAN, with Löwdin's projections of the states", "program": "our DFT code", "known_error": "In our tests on 61 crystals, our DFT code and VASP agreed within 0.05 eV on a centre and 1 point on a share nine times in ten, but another choice of orbitals often changes a share by 10 to 60% of itself, and typically moves a centre by 0.1 eV, or by 0.3 for an early metal's d and 0.7 for a metal's p."}, "notes": ["Our DFT code projects the states on free atoms' orbitals, made orthogonal by Löwdin's method, and our own script averages over energy, so counts and shares are approximate.", "A shell's centre is the mean energy of the middle 80% of its filled states, over all its element's atoms, and its marks are the means around their 10% and 90% points. Its count includes its share of the bonds, so a formally empty shell has one too.", "Energies are from the valence-band top, and states are counted down to −12 eV, or −17 for La 5d, As 4s, As 4p and S 3p. A shell may have gaps between its marks, so its centre is a mean and needn't be a level. Weight in a distant band can pull a mark far out, and the centre too.", "The shares of the highest filled and the lowest empty state are means over any states that are degenerate with them. Those within 0.3 eV can differ, since a flatter band nearby can outweigh that state.", "The rest of the states lies in shells that aren't named, such as most elements' outer s, or in no orbital, as between the atoms. Most metals' empty p shells aren't projected on, so their neighbours' counts and shares take in part of that weight.", "The d shell of La is wide enough to take in part of the neighbours' states, so its weight in the filled states can be too high.", "The f shell of La is empty in the free atom, so its count is mixed in from other states, and its weight in the filled states depends much on the projection.", "r²SCAN puts the empty f levels of La too low, so their share of the lowest empty states can be too high.", "The remaining notes are on the crystal's structure and ground state.", "r²SCAN puts Cu's and Ag's filled d levels too high, so such a compound's gap is typically 0.6 to 1.1 eV too narrow, and can close."], "values": {"filled_shells": {"La 5d": {"electrons_per_atom": 1.8, "centre_eV": null, "lower_mark_eV": null, "upper_mark_eV": -1.6}, "La 4f": {"electrons_per_atom": 0.2, "centre_eV": -2.2, "lower_mark_eV": -4.3, "upper_mark_eV": -0.7}, "Cu 3d": {"electrons_per_atom": 9.7, "centre_eV": -2.45, "lower_mark_eV": -4.1, "upper_mark_eV": -1.2}, "As 4s": {"electrons_per_atom": 1.9, "centre_eV": -10.39, "lower_mark_eV": -14.8, "upper_mark_eV": -1.2}, "As 4p": {"electrons_per_atom": 2.5, "centre_eV": null, "lower_mark_eV": null, "upper_mark_eV": -2.2}, "S 3p": {"electrons_per_atom": 4.6, "centre_eV": -3.23, "lower_mark_eV": -5.4, "upper_mark_eV": -1.3}}, "shares_within_0.3_eV_of_the_valence_band_top_percent": {"S 3p": 61, "As 4s": 13, "Cu 3d": 12, "La 5d": 4, "La 4f": 3, "As 4p": 3, "the rest": 4}, "shares_within_0.3_eV_of_the_conduction_band_bottom_percent": {"As 4p": 34, "S 3p": 22, "La 5d": 17, "La 4f": 7, "Cu 3d": 5, "As 4s": 1, "the rest": 14}, "shares_of_the_highest_filled_state_percent": {"S 3p": 63, "As 4s": 14, "Cu 3d": 10, "La 5d": 5, "La 4f": 3, "As 4p": 2, "the rest": 4}, "shares_of_the_lowest_empty_state_percent": {"La 5d": 36, "As 4p": 24, "S 3p": 13, "La 4f": 7, "Cu 3d": 5, "As 4s": 1, "the rest": 15}}, "structure": {"cell": {"a": 4.062, "b": 17.313, "c": 11.367}, "sites": [["La", "4a", 0, 0.1175, 0], ["La", "4a", 0, 0.1215, 0.3764], ["Cu", "4a", 0, 0.2455, 0.5748], ["As", "4a", 0, 0.4098, 0.2099], ["S", "4a", 0, 0.0355, 0.6229], ["S", "4a", 0, 0.3014, 0.3625], ["S", "4a", 0, 0.3091, 0.0368], ["S", "4a", 0, 0.3538, 0.6854], ["S", "4a", 0, 0.4919, 0.3892]], "relaxed_in": "r²SCAN", "starting_structure": "a calculated one from the Alexandria database"}, "ground_state": {"method": "r²SCAN", "program": "our DFT code", "energy_above_hull_meV_per_atom": 109, "magnetic_order": "none"}, "notes_on_the_results": {"notes": ["Part of La 5d lies far down, among the s bands, which pull its lower mark down to −12.3 eV, and can pull its centre too, which comes out at −4.20 eV, so neither is given as a value.", "Part of As 4p lies far down, among the s bands, which pull its lower mark down to −12.4 eV, and can pull its centre too, which comes out at −5.51 eV, so neither is given as a value."]}, "run_times": {"this_property": ["Our DFT code, r²SCAN single point with density of states (18 atoms, 192 k-points, 980-point k-mesh for the density of states): 1.9 min on 16 vCPUs (AMD EPYC)."]}}